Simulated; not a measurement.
{"formula": "Ba2NiCoN2", "space_group": "Pmmm", "property": "band gap", "method": {"name": "HSE06, without phonons or spin–orbit coupling", "program": "dft", "known_error": "In our tests HSE06 left no gap in two magnets that are measured to have one of about 1 eV or more."}, "notes": ["The calculation keeps the crystal's symmetry, so it could miss a gap that needs orbitals or charges to order, or atoms to pair.", "The remaining notes are on the crystal's structure and ground state.", "r²SCAN can give a metal moments that are too large, or that the real one lacks, and can choose the wrong order."], "caution": "The crystal's structure or ground state is in some doubt; see the notes after the results.", "values": {"band_gap_eV": 0.0}, "structure": {"cell": {"a": 3.638, "b": 3.607, "c": 8.563}, "sites": [["Ba", "2q", 0, 0, 0.2506], ["Ni", "1f", 0.5, 0.5, 0], ["Co", "1h", 0.5, 0.5, 0.5], ["N", "1b", 0.5, 0, 0], ["N", "1g", 0, 0.5, 0.5]], "relaxed_in": "r²SCAN", "starting_structure": "a calculated one from the Open Quantum Materials Database"}, "ground_state": {"method": "r²SCAN", "program": "dft", "energy_above_hull_meV_per_atom": 85, "band_gap_eV": 0.0, "magnetic_order": "antiferromagnetic"}, "notes_on_the_results": {"notes": ["The bands touch, cross or nearly do, so any gap is under 0.05 eV.", "The band edges aren't followed once the gap has closed, so how far the bands overlap or have crossed is unknown.", "The remaining notes are on the crystal's structure and ground state.", "Without a U, r²SCAN may turn an insulating nitride with moments into a metal: in our tests HSE06 opened a gap of over 0.3 eV in 12 of 40 such metals."]}, "run_times": {"this_property": ["HSE06 single point with band energies, 2 runs (12 atoms, 64 k-points, bands at 8 k-points, spin-polarised): 61 to 67 s each on 16 vCPUs (AMD EPYC).", "PBEsol+U single point, 2 runs (12 atoms, 16 k-points, spin-polarised): 8 s each on 4 vCPUs (Intel Xeon).", "PBEsol+U search for the lowest filling of the orbitals (12 atoms, 16 k-points, spin-polarised, light settings): 66 s on 4 vCPUs (Intel Xeon).", "Together these used 40 vCPU-minutes."]}}